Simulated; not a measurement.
{"formula": "Rb4AgCu3F12", "space_group": "I4/mmm", "property": "relaxed structure and formation energy", "method": {"name": "r²SCAN+U (U = 3 eV on Cu)", "program": "dft", "known_error": "On oxides, oxysalts and halides of mono- and divalent Cu in our tests, each left out of the fit of its elements' energies, it missed measured formation enthalpies by 0.02 eV per atom on average. Its competing phases and elements may have used any of our builds. Put on one zero, their energies agreed within 0.13 meV per atom in nine of ten, but about one magnetic run in fifty ended in another state."}, "notes": ["A learned potential took the relaxation's first steps, and DFT finished it. No distortion of lower symmetry was looked for, except any that an order of spins or orbitals brings, so the crystal may be unstable against one.", "The hull is built from a list of measured and predicted phases of these elements, in the same method. Most of those were relaxed by a learned potential and then loosely by DFT, which in a few left the potential's cell as it was.", "The energies of the metals with a U, and of O₂, F₂ and Cl₂, each have a shift that is fitted to measured formation enthalpies.", "A label such as Cu1 counts that element's sites, in the structure's order.", "The formation energy is relative to bcc Rb, fcc Ag, Cu's fitted energy and F₂'s fitted energy.", "Our list of phases has no other structure of this formula, so none was compared.", "r²SCAN+U can choose the wrong magnetic order, or give one to a crystal that really has none.", "Where Cu is beyond divalent, the gap and the moments can be false: r²SCAN with a U gave both to LaCuO₃, whose films are paramagnetic metals (Wang et al., arXiv:2504.07369, 2025).", "With a U, an order of the d orbitals can distort a crystal far more than it really does."], "caution": "Some of these results are doubtful; see the notes after them.", "values": {"formation_energy_eV_per_atom": -2.314, "energy_above_hull_meV_per_atom": 10, "band_gap_eV": 0.55, "density_g_per_cm3": 4.94, "volume_Å3_per_atom": 14.59, "magnetic_order": "antiferromagnetic", "kind_of_order_is_decided_in_this_method": true, "net_moment_μB_per_formula_unit": 0.0, "dimensions_of_bonding": 3, "is_polar": false, "nearest_neighbours_Å": {"Cu–F": 1.87, "Ag–F": 2.05, "Rb–F": 2.95}, "neighbours": {"Rb": "12 F (4 at 2.95, 4 at 2.96 and 4 at 2.97 Å) [RbF₁₂ cuboctahedron]", "Ag": "6 F (2 at 2.05 and 4 at 2.33 Å, the nearest two 180° apart) [AgF₆ octahedron, uneven bonds]", "Cu1": "6 F (4 at 1.94 and 2 at 2.10 Å) [CuF₆ octahedron]", "Cu2": "6 F (2 at 1.87, 2 at 2.07 and 2 at 2.25 Å) [CuF₆ octahedron, uneven bonds]", "F1": "2 Cu at 2.07 Å (180° apart) and 4 Rb at 2.97 Å", "F2": "1 Ag at 2.05 Å, 1 Cu at 2.10 Å (Ag–F–Cu 180°) and 4 Rb at 2.97 Å", "F3": "1 Cu at 1.87 Å, 1 Ag at 2.33 Å (Cu–F–Ag 180°) and 4 Rb at 2.96 Å", "F4": "2 Cu at 1.94 and 2.25 Å (180° apart) and 4 Rb at 2.95 Å"}, "shortest_distances_of_other_pairs_Å": {"Rb–Ag": 3.62, "Rb–Cu": 3.62}, "lowest_mixture_of_other_formulas": [{"formula": "RbCuF3", "space_group": "I4/mcm", "share_of_atoms": 0.75, "formation_energy_eV_per_atom": -2.406, "structure_is_from": "the Materials Project"}, {"formula": "RbAgF3", "space_group": "I4/mcm", "share_of_atoms": 0.25, "formation_energy_eV_per_atom": -2.08, "structure_is_from": "the Materials Project"}], "energy_above_that_mixture_meV_per_atom": 10}, "structure": {"cell": {"a": 8.392, "c": 8.286}, "sites": [["Rb", "8f", 0.25, 0.25, 0.25], ["Ag", "2a", 0, 0, 0], ["Cu", "2b", 0, 0, 0.5], ["Cu", "4c", 0, 0.5, 0], ["F", "4d", 0, 0.5, 0.25], ["F", "4e", 0, 0, 0.2469], ["F", "8i", 0.2773, 0, 0], ["F", "8j", 0.2685, 0.5, 0]], "relaxed_in": "r²SCAN+U (U = 3 eV on Cu)", "before_relaxation": {"source": "a calculated one from the Alexandria database", "space_group": "Im-3m", "cell": {"a": 8.45}, "sites": [["Rb", "8c", 0.25, 0.25, 0.25], ["Ag", "2a", 0, 0, 0], ["Cu", "6b", 0, 0.5, 0.5], ["F", "12d", 0.25, 0, 0.5], ["F", "12e", 0.2727, 0, 0]]}}, "notes_on_the_results": {"notes": ["The crystal's relaxation began in space group Im-3m with 20 atoms in the primitive cell, and didn't keep that symmetry.", "Through its 6 F, Ag shares corners with 6 Cu. Through its 6 F, each Cu shares corners with 2 Ag and 4 Cu (Cu–F–Cu 180°). That count leaves out Rb.", "Occupations of the d shells' natural orbitals, out of 1 for each spin, with U = 3 eV on Cu: Cu2, majority 1.00 × 3, 0.99, 0.98 and minority 1.00 × 3, 0.98, 0.22; Cu1, majority 1.00 × 2, 0.99 × 3 and minority 1.00 × 3, 0.88, 0.26.", "The electrons with a U may settle in several states, and this is the lowest that a search found in this cell. The orbitals with a U have less symmetry than the starting structure, and the atoms were free to follow.", "Whether the band gap is direct is left open, since the calculated cell, of 40 atoms, is nearly 8 copies of a smaller one, whose bands it folds together.", "The crystal has moments on Ag, which has no U, and in our tests on such compounds the gap in r²SCAN+U was typically a third of HSE06's."]}, "run_times": {"relaxation_and_ground_state": ["The learned potential PET-MAD, first guess at the structure, which DFT may not use (20 atoms): 12 s on 4 vCPUs (AMD EPYC).", "r²SCAN+U single point, 23 runs (20 atoms): from 13 s (5×5×5 k-mesh, light settings) to 46 s (4×4×4 k-mesh, spin-polarised, light settings) on 4 vCPUs (Intel Xeon), summing to 11 min.", "r²SCAN+U single point, 26 runs (spin-polarised): from 11 s (20 atoms, 5×5×5 k-mesh) to 67 s (40 atoms, 256 k-points) on 16 vCPUs (Intel Xeon), summing to 10 min.", "r²SCAN+U search for the lowest filling of the orbitals, 3 runs (spin-polarised, light settings): from 40 s (40 atoms, 4 k-points) to 94 s (20 atoms, 2×2×2 k-mesh) on 4 vCPUs (Intel Xeon), summing to 3.1 min.", "r²SCAN+U relaxation, 7 runs (spin-polarised): from 22 s (20 atoms, 6×6×6 k-mesh, 4 steps) to 68 s (40 atoms, 36 k-points, 7 steps) on 16 vCPUs (Intel Xeon), summing to 5.0 min.", "r²SCAN+U single point (20 atoms, 4×4×4 k-mesh, spin-polarised, light settings): 56 s on 4 vCPUs (Intel Xeon).", "r²SCAN+U single point (40 atoms, 32 k-points, spin-polarised, light settings): 28 s on 16 vCPUs (Intel Xeon).", "r²SCAN+U single point with band energies, 2 runs (40 atoms, 5×5×5 k-mesh, spin-polarised): 44 s (bands at 13 k-points) and 76 s (bands at 48 k-points) on 16 vCPUs (Intel Xeon).", "Together these used 5.8 vCPU-hours."]}}